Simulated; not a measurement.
{"step": "C2H5* → CH3* + CH2*", "face": "Mo(321)", "about": "Part of a network of reactions for the thermal atomic layer deposition of Mo on itself. The slab was cut from the crystal at rev-vdW-DF2's lattice (a = 3.149 Å), and is 8.2 Å thick, with its lowest 45% of atoms held. It has narrow (110) terraces, between close-packed steps. In rev-vdW-DF2's tests of this slab with Cl, CO and an adatom, a finer k-mesh than the energies' moved an energy of adsorption by up to 0.02 eV (0.9%), a wider cell (where the site was the same) by 0.010 eV (0.5%), and more held layers by 0.007 eV (0.4%), where the percentages are of those energies' mean size.", "method": "Plane-wave PAW DFT in our DFT code. rev-vdW-DF2 made the structures and vibrations, from starts that learned potentials proposed, and r²SCAN+rVV10, optB88-vdW and RPBE are single points on those structures. optB88-vdW is close kin to rev-vdW-DF2, so their agreement shows little, and RPBE has no dispersion, so it binds large fragments too weakly. A star marks what is adsorbed. Each fragment is alone in its cell on a clean face, where a film that grows is crowded and rough. Energies are electronic, with no zero-point energy unless they say so. The slab is Mo66, with its lowest 30 atoms held, in a cell of 1.11 nm² by 25 Å, with a dipole correction. Its k-mesh is 2×2 shifted for structures and 3×3 for energies, which are extrapolated from a Gaussian smearing of 0.2 eV. Each energy had a search for lower electronic states. rev-vdW-DF2's also tested for a magnet, and the other methods have spin only where it found one. Wavenumbers are with the slab held still, so by the reduced mass the stretch of a bond to one of its atoms is too low, by up to about half where that atom is much the lighter. Reactants and products are each at their lowest found, and apart, from runs that aren't among those timed here. Atoms count as bonded within 1.22 times the sum of their covalent radii plus 0.1 Å, and hollows of different stacking aren't told apart.", "search": "The learned potential PET-MAD began 18 scans and 40 guesses with the bonds half made, and refined the lowest, which it also tried at 24 other places. Another learned potential climbed from 32 copies of the lowest tops. DFT tried 3 of the lowest paths, and a lower one may exist. Moves between sites and conformers are taken to be faster than the step. One calculator jumped between all these structures, which is the likely cause of any warning on its trajectory's energy.", "known_errors": ["Against 15 barriers of small molecules on Ru, Rh, Ir and NiAl, derived from measurements (three are those of functionals that match molecular beams, one of them RPBE), the mean absolute error was 0.41 eV (46% of the mean size) in rev-vdW-DF2, 0.50 (55%) in r²SCAN+rVV10, 0.35 (39%) in optB88-vdW and 0.16 (18%) in RPBE. On average rev-vdW-DF2 put the 7 from the gas 0.56 eV (77%) too low, the 5 splittings on the surface 0.29 eV (31%) too low and the 3 recombinations 0.28 eV (22%) too high. In rev-vdW-DF2, 29 differences between them of over 0.2 eV (0.87 on average) were 58% off, and 86% had the right sign. So rev-vdW-DF2 missed our pass mark (0.2 eV and 25%, with differences under 50% off and 85% right in sign). RPBE met it. Trends between faces are barely tested. No measured case had a halogen, a precursor or a large ligand, or was on Mo or a silicide.", "A random 162 steps were searched again on PET-MAD alone, about three times as hard and from another seed. In rev-vdW-DF2 its top was over 0.1 eV lower (about 14% of a typical barrier) in 24, and that much higher in 11. Only 10 of the lower ones were converged saddles that lead to the products, and those were at most 0.5 eV lower.", "As a test of the program alone, VASP made r²SCAN+rVV10 single points on the same structures for 1099 steps of smaller fragments without spin. Its barriers differed from our DFT code's by a mean 0.004 eV (0.6% of their mean size), and by at most 0.03."], "outcome": "The top is a saddle that was converged on DFT's forces, with a negative curvature along its mode. DFT relaxations from its two sides gave the structures before and after it. Those could stop at 0.05 eV/Å, so either may be a shelf and no true minimum.", "top_above_the_reactants_eV": {"rev-vdW-DF2": 1.37, "r²SCAN+rVV10": 1.42, "optB88-vdW": 1.42, "RPBE": 1.49, "range": "0.12 eV, 8% of their mean size (0.05 eV without RPBE)"}, "reaction_energy_eV": {"rev-vdW-DF2": -0.22, "r²SCAN+rVV10": -0.34, "optB88-vdW": -0.18, "RPBE": -0.14, "range": "0.20 eV, 91% of their mean size (0.16 eV without RPBE)", "signs": "agree"}, "rates": {"about": "By transition-state theory, at kT/h over the highest in free energy of the top and the two sides, with no tunnelling, diffusion or count of equivalent paths. Where two fragments meet, a constant is per site, and is to be multiplied by both coverages. The adsorbate's atoms vibrate harmonically on a rigid slab, with imaginary modes and those under 50 cm⁻¹ raised to that, which understates the entropy of what is loosely bound.", "°C": [200, 300, 400], "forward": {"rev-vdW-DF2_zero_point_change_to_the_top_eV": -0.15, "rev-vdW-DF2_prefactor_over_the_top_at_300_°C_per_s": "9.2e+12", "log10_rate_constant_per_s": {"rev-vdW-DF2": [-0.2, 2.2, 3.9], "r²SCAN+rVV10": [-0.7, 1.8, 3.5], "optB88-vdW": [-0.7, 1.8, 3.6], "RPBE": [-1.4, 1.2, 3.0], "range": [1.2, 1.0, 0.9], "range_without_RPBE": [0.5, 0.4, 0.4]}}, "backward": {"rev-vdW-DF2_zero_point_change_to_the_top_eV": 0.03, "rev-vdW-DF2_prefactor_over_the_top_at_300_°C_per_s": "4.4e+12", "log10_rate_constant_per_s": {"rev-vdW-DF2": [-4.6, -1.6, 0.5], "r²SCAN+rVV10": [-6.5, -3.2, -0.8], "optB88-vdW": [-4.7, -1.7, 0.4], "RPBE": [-5.0, -2.0, 0.2], "range": [1.9, 1.6, 1.3], "range_without_RPBE": [1.9, 1.6, 1.3]}}}, "in_rev-vdW-DF2": {"apart": {"C2H5*": "C to 2 Mo; C to 1 Mo; H to 1 Mo", "CH2*": "C to 3 Mo; H to 1 Mo", "CH3*": "C to 2 Mo"}, "along_the_path": {"before": {"eV_against_the_top_on_the_structures_mesh": -1.14, "parting_C1–C4_Å": 1.52, "bonded": "C to 3 Mo; C to 1 Mo; H to 1 Mo"}, "top": {"eV_against_the_top_on_the_structures_mesh": 0.0, "parting_C1–C4_Å": 2.14, "bonded": "C to 3 Mo; H to 1 Mo (×2); C to 1 Mo"}, "after": {"eV_against_the_top_on_the_structures_mesh": -1.58, "parting_C1–C4_Å": 3.42, "bonded": "C to 3 Mo; H to 1 Mo; C to 2 Mo"}}, "at_the_top": {"bonds_to_the_slab_Å": {"C1–Mo(s)": [2.24, 2.25, 2.3], "H2–Mo(s)": [2.13], "C4–Mo(s)": [2.21], "H5–Mo(s)": [2.13]}, "own_bonds_Å": {"C1–H2": 1.13, "C1–H3": 1.11, "C4–H5": 1.14, "C4–H6": 1.09, "C4–H7": 1.09}, "bader_charge_e": -0.77, "bader_charges_e": {"C1": -0.63, "H2": -0.0, "H3": 0.06, "C4": -0.26, "H5": -0.01, "H6": 0.04, "H7": 0.03}, "work_function_eV": {"clean": 4.45, "with_it": 4.04}, "d_band_centre_of_the_bonded_atoms_when_clean_eV": -0.17, "largest_move_of_a_slab_atom_Å": 0.16, "wavenumbers_cm-1": "456i 112 142 189 285 337 380 427 660 699 732 867 1174 1284 1319 1391 2524 2606 2892 3006 3075", "structure_Å": "C1 0.00 0.00 1.21; H2 0.88 -0.32 1.85; H3 -0.87 -0.46 1.73; C4 -0.23 1.81 2.33; H5 -0.21 2.92 2.06; H6 -1.18 1.61 2.84; H7 0.63 1.62 2.98; Mo(s) -1.09 -0.43 -0.70; Mo(s) -0.12 2.02 0.13; Mo(s) 1.91 -0.01 0.01"}}, "run_times": ["a search for a fragment's poses with the learned potential PET-MAD (73 atoms): 126 s on 16 vCPUs (AMD EPYC).", "a search for a step's saddles with the learned potential PET-MAD (73 atoms): 1,468 s on 16 vCPUs (Intel Xeon).", "rev-vdW-DF2 search for a saddle and its ends in our DFT code, with the learned potential PET-MAD choosing the steps (73 atoms): 2,642 s on 16 vCPUs (Intel Xeon).", "rev-vdW-DF2 relaxation of a slab in our DFT code (66 atoms): 29 s on 16 vCPUs (AMD EPYC).", "rev-vdW-DF2 single point on a slab in our DFT code, with a search for lower electronic states, 3 runs (66 to 73 atoms): 16 to 410 s each on 16 vCPUs (AMD EPYC, Intel Xeon).", "r²SCAN+rVV10 single point on a slab in our DFT code, with a search for lower electronic states, 2 runs (66 to 73 atoms): 117 to 170 s each on 16 vCPUs (AMD EPYC).", "optB88-vdW single point on a slab in our DFT code, with a search for lower electronic states, 2 runs (66 to 73 atoms): 36 to 44 s each on 16 vCPUs (AMD EPYC).", "RPBE single point on a slab in our DFT code, with a search for lower electronic states, 2 runs (66 to 73 atoms): 34 to 96 s each on 16 vCPUs (AMD EPYC, Intel Xeon).", "searches for saddles and their ends with a learned potential, and not DFT (73 atoms): 24 s on one shared H100.", "rev-vdW-DF2 force constants of an adsorbate by finite differences in our DFT code, 2 runs (73 atoms): 464 to 1,038 s each on 16 vCPUs (Intel Xeon)."]}